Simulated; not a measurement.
{"formula": "MgMnF6", "space_group": "P-31c", "property": "refractive index and optical absorption", "method": {"name": "r²SCAN+U by independent particles, moved to HSE06's gap, without excitons, local fields, phonons or spin–orbit coupling", "program": "dft", "known_error": "We have no test on magnets, and in our tests on 54 other crystals with direct gaps over 1.2 eV, it missed the refractive index measured below the gap by 3% on average."}, "notes": ["In a magnet one shift for all transitions is crude, and those within an ion's own shell, which colour many such crystals, are missing.", "The onsets share the error of HSE06's gap. In our tests on 44 magnetic insulators of 3d metals, HSE06 missed the measured gap, mostly an edge of absorption, by 0.7 eV on average, and was usually too wide.", "The remaining notes are on the crystal's structure and ground state.", "In our tests on five chlorides and bromides, the gap in r²SCAN with a U was up to 1.5 eV too narrow. We have tested no fluoride, whose gap may be several eV too narrow.", "r²SCAN+U can choose the wrong magnetic order, or give one to a crystal that really has none."], "caution": "The crystal's structure or ground state is in some doubt; see the notes after the results.", "structure": {"cell": {"a": 4.82, "c": 8.969}, "sites": [["Mg", "2c", "1/3", "2/3", 0.25], ["Mn", "2b", 0, 0, 0], ["F", "12i", 0.0226, 0.3165, 0.1172]], "relaxed_in": "r²SCAN+U (U = 1.7 eV on Mn)", "starting_structure": "a calculated one from the Alexandria database"}, "values": {"refractive_index_at_long_wavelengths": 1.6, "electronic_permittivity": 2.57, "refractive_index_at_589_nm": 1.63, "birefringence_at_long_wavelengths": 0.005, "birefringence_at_589_nm": 0.005, "abbe_number": 36, "onset_of_direct_absorption_at_1_per_μm_eV": 5.44, "onset_above_band_gap_eV": 0.08, "onset_of_direct_absorption_at_10_per_μm_eV": 6.04, "direct_absorption_at_589_nm_per_μm": 0, "efficiency_of_an_ideal_solar_cell_0.5_μm_thick_by_direct_absorption_percent": 0.0}, "ground_state": {"method": "r²SCAN+U", "program": "dft", "energy_above_hull_meV_per_atom": 12, "magnetic_order": "antiferromagnetic", "kind_of_order_is_decided_in_this_method": false}, "notes_on_the_results": {"notes": ["Every transition is moved up by 1.63 eV, which makes the least direct gap 5.39 eV, as in HSE06. The band gap in HSE06 is 5.36 eV, and without phonons nothing is absorbed between the two.", "The transition across r²SCAN+U's least direct gap, at L, is forbidden or nearly so: its Kane energy 2|p|²/m is under 0.01 eV. The first transition at that point whose mean Kane energy is 1 eV or more lies 2.45 eV higher.", "The polarisations' onsets lie close together: their spread, from where one reaches 1 per μm to where all do, is 0.03 eV.", "Up to 12 eV, the mean ε₂, smoothed by 0.1 eV, has peaks of 3.6 at 7.0 eV, 5.2 at 8.3 eV and 2.9 at 9.9 eV.", "The remaining notes are on the crystal's structure and ground state.", "The crystal lies 12 meV per atom above another structure of this formula, one from the Materials Project in space group R-3.", "The magnetic order is undecided, since the lowest states are too close to rank with confidence.", "The gap depends on the order: in r²SCAN+U and on the same k-points, another state, with a net moment of 3.0 μB per formula unit, has a gap that is 0.30 eV narrower."]}, "run_times": {"this_property": ["HSE06 single point with band energies (16 atoms, 48 k-points, bands at 2 k-points, spin-polarised): 43 s on 16 vCPUs (AMD EPYC).", "r²SCAN+U single point with independent-particle optics (16 atoms, 320 k-points, 120 bands, k·p interpolation between the k-points, spin-polarised): 41 s on 16 vCPUs (AMD EPYC).", "r²SCAN+U single point with independent-particle optics (16 atoms, 320 k-points, 1 k-point for the optics, 36 empty bands, spin-polarised): 25 s on 16 vCPUs (AMD EPYC).", "Together these used 29 vCPU-minutes."]}}